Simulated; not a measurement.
{"material": "Ta₂C on Si(001)", "family": "metallic compounds on silicon and germanium", "design": {"semiconductor": "Si", "face": "(001)", "contact": "Ta2C"}, "name": "Ta₂C on Si(001)", "semiconductor": "Si", "semiconductor_face": "(001)", "contact": "Ta2C", "contact_structure": "relaxed from COD 8101059", "contact_space_group": "P-3m1", "spin": "none, so any magnetic order is left out", "terminating_element": null, "segregated_element": null, "method": "Periodic cells of alternating semiconductor and contact, each with two interfaces and its own orientation of the contact, which takes the strain. The learned potential PET-MAD chose each cell's endings and arrangement. Our DFT code then relaxed all but the semiconductor's middle in r²SCAN (PAW, 480 eV). A barrier joins r²SCAN's Fermi level to the bulk's HSE06 band edges through the electrostatic potential in that middle, with spin–orbit coupling in the valence edge. It and the interface energy are means of the cell's two interfaces. The interface energy is against the bulk semiconductor and the strained contact, whose strain energy is the learned potential's, at the chemical potentials given, and against the pure element for any added atoms. A relaxation has settled once its forces are under 0.12 eV/Å and the next step promises under 0.03 eV, or once they are under 0.35 eV/Å and two steps have gained under 0.03 eV.", "check_against_measurements": {"summary": "This method failed its comparison with measurements on such contacts. Against published barriers of 12 compound contacts on Si and Ge, half of them sputtered nitrides and most with one reading, it was 0.30 eV off (root mean square). The difference between two contacts was 0.36 eV off, which is worse than the 0.26 eV of predicting none, and had the right sign in only 7 of 18 pairs that differ by 0.2 eV or more. Three of the nitrides, including the worst miss, had an amorphous layer at the interface, which the calculation lacks, but it fails without them too. SiGe and interface energies are unchecked. So these values are this method's, and aren't known to be a real contact's.", "properties": {}}, "notes": ["every interface is clean and at 0 K; the search lets the outer 3 to 4 Å of each crystal mix, which for a reactive metal can take up most or all of the contact, as that may be only 11 Å thick", "the search is short and can miss the lowest arrangement, and the barriers have no image lowering or band bending", "the k-mesh is shifted to leave out the zone's centre, so states at a band's very edge aren't sampled; a negative barrier means that the Fermi level lies in the band, and its size is rough", "VASP supplied the band edges' small steps from the k-mesh to the true extrema, and the spin–orbit shift"], "electron_barrier_eV": 0.4, "hole_barrier_eV": 0.71, "hse06_band_gap_eV": 1.12, "interface_energy_J_per_m2": 1.33, "values_are": "means over the cells", "cells_without_a_result": 0, "barrier_standard_error_eV": 0.1, "barrier_standard_error_is": "from the 0.14 eV by which such a contact's cells usually scatter", "chemical_potentials_against_the_elements_eV": {"Si": 0.0, "Ta": -0.55, "C": -1.1}, "cells": [{"contact_face": "(0001)", "contact_strains_percent": [1.0, -2.8], "area_angstrom2": 74.0, "formula": "C27Si77Ta56", "electron_barrier_eV": 0.32, "hole_barrier_eV": 0.8, "interface_energy_J_per_m2": 1.4, "rough_electron_barriers_at_the_semiconductors_upper_and_lower_faces_from_the_field_in_its_middle_eV": [0.22, 0.42], "depth_of_the_deepest_atom_whose_bonding_differs_from_the_bulks_angstrom": 4.2, "k_mesh": [6, 2, 1], "largest_force_eV_per_angstrom": 0.108, "relaxation_settled": true, "thickest_mixed_layer_angstrom": 0.5, "contact_atoms": 83, "contact_atoms_over_3.6_angstrom_from_the_semiconductors": 55, "structure_from_the_learned_potential": {"lattice_angstrom": [[3.846, 3.846, 0.0], [-11.539, 7.693, 0.0], [-0.158, 2.783, 35.605]], "species": ["Ta", "Ta", "Ta", "Ta", "Ta", "Ta", "Ta", "Ta", "Ta", "C", "C", "C", "C", "C", "C", "C", "C", "C", "Ta", "Ta", "Ta", "Ta", "Ta", "Ta", "Ta", "Ta", "Ta", "Si", "Si", "Si", "Si", "Si", "Si", "Si", "Ta", "Si", "Si", "Si", "Si", "Si", "Si", "Si", "Si", "Si", "Si", "Si", "Si", "Si", "Si", "Si", "Si", "Si", "Si", "Si", "Si", "Si", "Si", "Si", "Si", "Si", "Si", "Si", "Si", "Si", "Si", "Si", "Si", "Si", "Si", "Si", "Si", "Si", "Si", "Si", "Si", "Si", "Si", "Si", "Si", "Si", "Si", "Si", "Si", "Si", "Si", "Si", "Si", "Si", "Si", "Si", "Si", "Si", "Si", "Si", "Si", "Si", "Si", "Si", "Si", "Si", "Ta", "Si", "Si", "Si", "Si", "Si", "Ta", "Ta", "Ta", "Ta", "Ta", "Ta", "Ta", "Ta", "Ta", "C", "C", "C", "C", "C", "C", "C", "C", "C", "Ta", "Ta", "Ta", "Ta", "Ta", "Ta", "Ta", "Ta", "Ta", "Ta", "Ta", "Ta", "Ta", "Ta", "Ta", "Ta", "Ta", "Ta", "C", "C", "C", "C", "C", "C", "C", "C", "C", "Ta", "Ta", "Ta", "Ta", "Ta", "Ta", "Ta", "Ta", "Ta"], "cartesian_positions_angstrom": [[-8.82, 8.212, -13.637], [-1.552, 4.796, -13.65], [3.567, 3.508, -13.642], [-2.411, 1.793, -13.648], [-5.845, 9.053, -13.608], [-4.571, 3.938, -13.615], [0.567, 2.663, -13.636], [-3.72, 6.931, -13.605], [-6.708, 6.047, -13.598], [2.315, 2.253, -12.41], [-2.813, 3.495, -12.411], [-10.117, 6.93, -12.377], [-1.983, 6.51, -12.375], [-7.136, 7.792, -12.356], [0.156, 4.356, -12.371], [-0.725, 1.397, -12.361], [-5.028, 5.632, -12.324], [-4.128, 8.625, -12.301], [1.022, 0.995, -11.208], [-3.263, 5.204, -11.184], [-8.394, 6.498, -11.119], [-0.248, 6.058, -11.113], [1.886, 3.949, -11.11], [-5.454, 7.335, -11.086], [-7.539, 9.528, -11.03], [-1.173, 3.135, -11.057], [-6.287, 4.289, -10.972], [-7.63, 11.334, -9.183], [-1.618, 5.422, -9.056], [-6.885, 6.116, -9.028], [-2.37, 1.764, -9.014], [-3.98, 6.476, -9.064], [-9.448, 9.467, -8.97], [-5.771, 9.659, -8.895], [-3.906, 3.85, -8.736], [-6.274, 4.09, -7.941], [-1.667, 3.562, -7.572], [1.959, 3.75, -7.601], [-5.902, 7.75, -7.542], [-9.618, 7.694, -7.397], [3.82, 3.862, -6.092], [-3.954, 7.705, -6.154], [-7.713, 7.705, -6.062], [0.089, 3.809, -6.109], [-3.781, 3.836, -6.181], [0.0, 1.923, -4.76], [-7.693, 5.77, -4.76], [-7.693, 9.616, -4.76], [0.0, 5.77, -4.76], [-3.846, 5.77, -4.76], [-5.77, 9.616, -3.4], [-1.923, 5.77, -3.4], [-5.77, 5.77, -3.4], [1.923, 1.923, -3.4], [-1.923, 1.923, -3.4], [-9.616, 7.693, -2.04], [-1.923, 7.693, -2.04], [-5.77, 7.693, -2.04], [1.923, 3.846, -2.04], [-1.923, 3.846, -2.04], [-3.846, 7.693, -0.68], [0.0, 3.846, -0.68], [-3.846, 3.846, -0.68], [-7.693, 7.693, -0.68], [3.846, 3.846, -0.68], [-7.693, 5.77, 0.68], [0.0, 5.77, 0.68], [-3.846, 5.77, 0.68], [-7.693, 9.616, 0.68], [0.0, 1.923, 0.68], [-1.923, 5.77, 2.04], [1.923, 1.923, 2.04], [-1.923, 1.923, 2.04], [-5.77, 5.77, 2.04], [-5.77, 9.616, 2.04], [-1.923, 7.693, 3.4], [1.923, 3.846, 3.4], [-1.923, 3.846, 3.4], [-5.77, 7.693, 3.4], [-9.616, 7.693, 3.4], [0.0, 3.846, 4.76], [-7.693, 7.693, 4.76], [3.846, 3.846, 4.76], [-3.846, 3.846, 4.76], [-3.846, 7.693, 4.76], [-0.0, 5.774, 6.119], [-7.666, 9.602, 6.075], [0.017, 1.933, 6.118], [-3.883, 5.772, 6.091], [-7.72, 5.764, 6.193], [-9.549, 9.603, 7.424], [-1.924, 1.953, 7.458], [-1.974, 5.78, 7.439], [-5.844, 9.596, 7.534], [-5.741, 5.745, 7.548], [2.041, 3.824, 8.748], [-9.729, 7.741, 8.843], [-1.828, 3.886, 8.814], [-1.895, 7.611, 8.939], [-5.871, 7.68, 8.95], [-3.843, 5.626, 9.608], [-3.711, 2.992, 10.026], [0.145, 3.8, 10.04], [-0.062, 0.791, 10.079], [-3.877, 8.257, 10.102], [-7.85, 7.329, 10.11], [-1.792, 7.546, 11.898], [-9.84, 7.929, 11.982], [2.495, 3.281, 11.996], [-2.659, 4.535, 11.988], [-4.782, 6.673, 12.051], [-6.898, 8.79, 12.092], [-0.486, 2.388, 12.084], [0.325, 5.399, 12.097], [-7.784, 5.808, 12.169], [-7.34, 10.534, 13.272], [1.22, 1.968, 13.271], [-3.076, 6.252, 13.276], [2.062, 4.946, 13.297], [-6.047, 5.378, 13.316], [-3.939, 3.29, 13.306], [-0.937, 4.117, 13.322], [-5.21, 8.381, 13.378], [-8.179, 7.563, 13.379], [-1.362, 5.842, 14.537], [-0.063, 0.693, 14.551], [-8.63, 9.268, 14.564], [-4.346, 4.967, 14.558], [-2.211, 2.835, 14.555], [0.782, 3.685, 14.57], [-5.635, 10.121, 14.587], [-3.476, 7.952, 14.584], [-6.48, 7.102, 14.61], [-0.472, 2.422, 16.995], [2.521, 3.278, 17.003], [-2.613, 4.561, 16.993], [0.38, 5.415, 16.99], [-4.752, 6.693, 17.015], [-1.758, 7.552, 17.004], [-6.89, 8.83, 17.019], [-7.747, 5.836, 17.021], [-9.876, 7.978, 17.01], [-0.897, 4.138, 18.261], [-1.752, 1.147, 18.264], [-3.033, 6.274, 18.272], [-3.887, 3.283, 18.264], [-5.177, 8.406, 18.288], [-6.028, 5.416, 18.282], [-7.31, 10.547, 18.281], [-8.169, 7.552, 18.288], [1.242, 2.002, 18.272], [0.815, 3.718, 19.533], [-0.039, 0.725, 19.539], [-1.319, 5.85, 19.53], [-2.176, 2.858, 19.53], [-3.46, 7.983, 19.549], [-4.31, 4.994, 19.537], [-9.451, 6.271, 19.56], [-6.459, 7.125, 19.555], [-8.592, 9.267, 19.551]]}, "structure_relaxed_in_r2scan": {"lattice_angstrom": [[3.846, 3.846, 0.0], [-11.539, 7.693, 0.0], [-0.126, 2.853, 35.619]], "species": ["Ta", "Ta", "Ta", "Ta", "Ta", "Ta", "Ta", "Ta", "Ta", "C", "C", "C", "C", "C", "C", "C", "C", "C", "Ta", "Ta", "Ta", "Ta", "Ta", "Ta", "Ta", "Ta", "Ta", "Si", "Si", "Si", "Si", "Si", "Si", "Si", "Ta", "Si", "Si", "Si", "Si", "Si", "Si", "Si", "Si", "Si", "Si", "Si", "Si", "Si", "Si", "Si", "Si", "Si", "Si", "Si", "Si", "Si", "Si", "Si", "Si", "Si", "Si", "Si", "Si", "Si", "Si", "Si", "Si", "Si", "Si", "Si", "Si", "Si", "Si", "Si", "Si", "Si", "Si", "Si", "Si", "Si", "Si", "Si", "Si", "Si", "Si", "Si", "Si", "Si", "Si", "Si", "Si", "Si", "Si", "Si", "Si", "Si", "Si", "Si", "Si", "Si", "Ta", "Si", "Si", "Si", "Si", "Si", "Ta", "Ta", "Ta", "Ta", "Ta", "Ta", "Ta", "Ta", "Ta", "C", "C", "C", "C", "C", "C", "C", "C", "C", "Ta", "Ta", "Ta", "Ta", "Ta", "Ta", "Ta", "Ta", "Ta", "Ta", "Ta", "Ta", "Ta", "Ta", "Ta", "Ta", "Ta", "Ta", "C", "C", "C", "C", "C", "C", "C", "C", "C", "Ta", "Ta", "Ta", "Ta", "Ta", "Ta", "Ta", "Ta", "Ta"], "cartesian_positions_angstrom": [[-8.834, 8.179, -13.637], [-1.569, 4.766, -13.635], [3.557, 3.486, -13.642], [-2.424, 1.772, -13.639], [-5.86, 9.012, -13.603], [-4.576, 3.902, -13.584], [0.564, 2.637, -13.65], [-3.721, 6.894, -13.603], [-6.715, 6.004, -13.59], [2.303, 2.227, -12.419], [-2.813, 3.473, -12.387], [-10.126, 6.905, -12.391], [-1.986, 6.474, -12.366], [-7.146, 7.755, -12.366], [0.155, 4.339, -12.391], [-0.729, 1.37, -12.391], [-5.026, 5.602, -12.323], [-4.142, 8.592, -12.326], [1.008, 0.976, -11.208], [-3.264, 5.182, -11.173], [-8.411, 6.463, -11.142], [-0.233, 6.035, -11.103], [1.875, 3.914, -11.114], [-5.459, 7.289, -11.095], [-7.552, 9.51, -11.051], [-1.126, 3.087, -11.084], [-6.322, 4.252, -10.948], [-7.625, 11.318, -9.182], [-1.674, 5.508, -9.018], [-6.953, 6.154, -9.05], [-2.297, 1.801, -9.05], [-4.014, 6.448, -9.031], [-9.461, 9.442, -8.97], [-5.752, 9.662, -8.877], [-3.92, 3.827, -8.704], [-6.285, 4.091, -7.97], [-1.671, 3.605, -7.581], [1.969, 3.772, -7.632], [-5.91, 7.728, -7.536], [-9.622, 7.696, -7.367], [3.81, 3.868, -6.089], [-3.948, 7.706, -6.167], [-7.712, 7.703, -6.048], [0.076, 3.814, -6.117], [-3.766, 3.842, -6.158], [0.0, 1.923, -4.76], [-7.693, 5.77, -4.76], [-7.693, 9.616, -4.76], [0.0, 5.77, -4.76], [-3.846, 5.77, -4.76], [-5.77, 9.616, -3.4], [-1.923, 5.77, -3.4], [-5.77, 5.77, -3.4], [1.923, 1.923, -3.4], [-1.923, 1.923, -3.4], [-9.616, 7.693, -2.04], [-1.923, 7.693, -2.04], [-5.77, 7.693, -2.04], [1.923, 3.846, -2.04], [-1.923, 3.846, -2.04], [-3.846, 7.693, -0.68], [0.0, 3.846, -0.68], [-3.846, 3.846, -0.68], [-7.693, 7.693, -0.68], [3.846, 3.846, -0.68], [-7.693, 5.77, 0.68], [0.0, 5.77, 0.68], [-3.846, 5.77, 0.68], [-7.693, 9.616, 0.68], [0.0, 1.923, 0.68], [-1.923, 5.77, 2.04], [1.923, 1.923, 2.04], [-1.923, 1.923, 2.04], [-5.77, 5.77, 2.04], [-5.77, 9.616, 2.04], [-1.923, 7.693, 3.4], [1.923, 3.846, 3.4], [-1.923, 3.846, 3.4], [-5.77, 7.693, 3.4], [-9.616, 7.693, 3.4], [0.0, 3.846, 4.76], [-7.693, 7.693, 4.76], [3.846, 3.846, 4.76], [-3.846, 3.846, 4.76], [-3.846, 7.693, 4.76], [-0.003, 5.777, 6.113], [-7.679, 9.606, 6.071], [0.023, 1.925, 6.118], [-3.889, 5.77, 6.105], [-7.727, 5.757, 6.18], [-9.553, 9.583, 7.434], [-1.923, 1.902, 7.448], [-1.966, 5.781, 7.434], [-5.851, 9.609, 7.515], [-5.764, 5.738, 7.539], [2.011, 3.793, 8.781], [-9.737, 7.729, 8.855], [-1.889, 3.86, 8.755], [-1.918, 7.597, 9.0], [-5.88, 7.684, 8.887], [-3.844, 5.657, 9.622], [-3.745, 2.994, 10.013], [0.05, 3.81, 10.011], [-0.075, 0.756, 10.096], [-3.949, 8.246, 10.114], [-7.84, 7.339, 10.11], [-1.798, 7.549, 11.902], [-9.838, 7.943, 12.018], [2.502, 3.28, 12.034], [-2.644, 4.54, 11.988], [-4.786, 6.681, 12.082], [-6.884, 8.811, 12.087], [-0.463, 2.394, 12.099], [0.333, 5.385, 12.096], [-7.775, 5.809, 12.175], [-7.333, 10.54, 13.303], [1.23, 1.962, 13.31], [-3.063, 6.248, 13.287], [2.075, 4.958, 13.317], [-6.039, 5.374, 13.335], [-3.935, 3.29, 13.295], [-0.927, 4.124, 13.338], [-5.206, 8.389, 13.4], [-8.165, 7.568, 13.38], [-1.349, 5.843, 14.554], [-0.048, 0.706, 14.561], [-8.608, 9.271, 14.577], [-4.329, 4.979, 14.557], [-2.198, 2.843, 14.556], [0.8, 3.695, 14.569], [-5.628, 10.117, 14.601], [-3.461, 7.958, 14.575], [-6.464, 7.108, 14.616], [-0.458, 2.434, 17.015], [2.534, 3.288, 17.03], [-2.598, 4.577, 17.01], [0.394, 5.433, 17.01], [-4.738, 6.702, 17.035], [-1.743, 7.565, 17.023], [-6.874, 8.843, 17.038], [-7.731, 5.846, 17.045], [-9.86, 7.991, 17.039], [-0.879, 4.156, 18.27], [-1.735, 1.161, 18.277], [-3.016, 6.29, 18.283], [-3.871, 3.3, 18.274], [-5.161, 8.418, 18.303], [-6.013, 5.429, 18.296], [-7.293, 10.56, 18.295], [-8.15, 7.564, 18.303], [1.255, 2.014, 18.284], [0.835, 3.731, 19.534], [-0.022, 0.738, 19.541], [-1.296, 5.872, 19.533], [-2.154, 2.88, 19.532], [-3.44, 8.001, 19.563], [-4.289, 5.016, 19.544], [-9.427, 6.288, 19.563], [-6.437, 7.143, 19.561], [-8.57, 9.283, 19.556]]}}, {"contact_face": "(0001)", "contact_strains_percent": [4.9, 1.0], "area_angstrom2": 44.4, "formula": "C15Si47Ta31", "electron_barrier_eV": 0.49, "hole_barrier_eV": 0.63, "interface_energy_J_per_m2": 1.25, "rough_electron_barriers_at_the_semiconductors_upper_and_lower_faces_from_the_field_in_its_middle_eV": [0.39, 0.59], "depth_of_the_deepest_atom_whose_bonding_differs_from_the_bulks_angstrom": 3.9, "k_mesh": [6, 4, 1], "largest_force_eV_per_angstrom": 0.072, "relaxation_settled": true, "thickest_mixed_layer_angstrom": 0.4, "contact_atoms": 46, "contact_atoms_over_3.6_angstrom_from_the_semiconductors": 30, "structure_from_the_learned_potential": {"lattice_angstrom": [[3.846, 3.846, 0.0], [-7.693, 3.846, 0.0], [0.107, -1.79, 35.523]], "species": ["Ta", "Ta", "Ta", "Ta", "Ta", "C", "C", "C", "C", "C", "Ta", "Ta", "Ta", "Ta", "Ta", "Si", "Si", "Si", "Si", "Si", "Si", "Si", "Si", "Si", "Si", "Si", "Si", "Si", "Si", "Si", "Si", "Si", "Si", "Si", "Si", "Si", "Si", "Si", "Si", "Si", "Si", "Si", "Si", "Si", "Si", "Si", "Si", "Si", "Si", "Si", "Si", "Si", "Si", "Si", "Si", "Si", "Si", "Si", "Ta", "Si", "Si", "Si", "Si", "Ta", "Ta", "Ta", "Ta", "Ta", "C", "C", "C", "C", "C", "Ta", "Ta", "Ta", "Ta", "Ta", "Ta", "Ta", "Ta", "Ta", "Ta", "C", "C", "C", "C", "C", "Ta", "Ta", "Ta", "Ta", "Ta"], "cartesian_positions_angstrom": [[-0.921, 4.196, -13.31], [-1.687, 1.121, -13.302], [1.396, 1.887, -13.299], [-3.231, 6.525, -13.298], [-4.014, 3.442, -13.286], [-2.189, 2.912, -12.112], [-1.455, 6.008, -12.104], [0.871, 3.706, -12.09], [-4.521, 5.223, -12.067], [0.13, 0.611, -12.053], [0.358, 5.504, -10.904], [-0.373, 2.386, -10.899], [-2.686, 4.716, -10.909], [2.671, 3.141, -10.899], [-5.816, 3.921, -10.778], [-3.591, 6.159, -8.982], [1.302, 2.018, -8.858], [-1.236, 5.595, -8.839], [-1.885, 1.89, -8.808], [-5.817, 3.841, -7.669], [1.885, 3.833, -7.438], [-1.856, 3.804, -7.418], [-3.872, 3.881, -6.187], [3.853, 3.82, -6.156], [0.012, 3.84, -6.042], [-3.846, 5.77, -4.76], [0.0, 1.923, -4.76], [0.0, 5.77, -4.76], [-1.923, 1.923, -3.4], [-1.923, 5.77, -3.4], [1.923, 1.923, -3.4], [-1.923, 3.846, -2.04], [-5.77, 3.846, -2.04], [1.923, 3.846, -2.04], [3.846, 3.846, -0.68], [0.0, 3.846, -0.68], [-3.846, 3.846, -0.68], [0.0, 1.923, 0.68], [0.0, 5.77, 0.68], [-3.846, 5.77, 0.68], [-1.923, 5.77, 2.04], [1.923, 1.923, 2.04], [-1.923, 1.923, 2.04], [-5.77, 3.846, 3.4], [1.923, 3.846, 3.4], [-1.923, 3.846, 3.4], [0.0, 3.846, 4.76], [-3.846, 3.846, 4.76], [0.0, 0.0, 4.76], [-0.054, 5.783, 6.135], [-3.83, 5.763, 6.163], [0.021, 1.917, 6.09], [-1.919, 1.866, 7.379], [1.91, 1.979, 7.488], [-1.932, 5.758, 7.577], [-1.697, 3.659, 8.802], [1.889, 3.913, 8.847], [-5.792, 4.202, 9.171], [-1.882, 5.77, 10.217], [-0.18, 0.27, 10.386], [0.11, 3.843, 10.398], [-3.259, 3.221, 10.511], [-4.497, 5.537, 10.615], [-0.807, 2.401, 12.466], [-6.142, 3.954, 12.515], [-0.068, 5.527, 12.51], [2.269, 3.209, 12.571], [-3.079, 4.747, 12.657], [0.976, 1.905, 13.696], [-2.095, 1.151, 13.724], [-3.622, 6.571, 13.756], [-1.289, 4.18, 13.755], [-4.409, 3.454, 13.778], [0.469, 3.7, 14.942], [-0.29, 0.643, 14.946], [-2.591, 2.912, 14.962], [-4.918, 5.265, 14.966], [-1.823, 6.024, 14.975], [-6.196, 3.959, 17.376], [-3.123, 4.726, 17.379], [-0.814, 2.418, 17.374], [2.267, 3.188, 17.374], [-0.043, 5.492, 17.377], [0.985, 1.909, 18.59], [-3.631, 6.524, 18.592], [-1.323, 4.214, 18.592], [-2.091, 1.138, 18.591], [-4.401, 3.445, 18.592], [-4.913, 5.24, 19.806], [-1.838, 6.01, 19.807], [0.475, 3.703, 19.807], [-0.296, 0.628, 19.806], [-2.606, 2.934, 19.805]]}, "structure_relaxed_in_r2scan": {"lattice_angstrom": [[3.846, 3.846, 0.0], [-7.693, 3.846, 0.0], [0.093, -1.718, 35.482]], "species": ["Ta", "Ta", "Ta", "Ta", "Ta", "C", "C", "C", "C", "C", "Ta", "Ta", "Ta", "Ta", "Ta", "Si", "Si", "Si", "Si", "Si", "Si", "Si", "Si", "Si", "Si", "Si", "Si", "Si", "Si", "Si", "Si", "Si", "Si", "Si", "Si", "Si", "Si", "Si", "Si", "Si", "Si", "Si", "Si", "Si", "Si", "Si", "Si", "Si", "Si", "Si", "Si", "Si", "Si", "Si", "Si", "Si", "Si", "Si", "Ta", "Si", "Si", "Si", "Si", "Ta", "Ta", "Ta", "Ta", "Ta", "C", "C", "C", "C", "C", "Ta", "Ta", "Ta", "Ta", "Ta", "Ta", "Ta", "Ta", "Ta", "Ta", "C", "C", "C", "C", "C", "Ta", "Ta", "Ta", "Ta", "Ta"], "cartesian_positions_angstrom": [[-0.897, 4.2, -13.324], [-1.666, 1.121, -13.325], [1.414, 1.88, -13.317], [-3.209, 6.529, -13.317], [-3.986, 3.443, -13.318], [-2.171, 2.908, -12.149], [-1.435, 6.007, -12.129], [0.885, 3.692, -12.13], [-4.507, 5.22, -12.105], [0.157, 0.604, -12.091], [0.398, 5.502, -10.922], [-0.361, 2.365, -10.914], [-2.685, 4.702, -10.933], [2.687, 3.144, -10.921], [-5.783, 3.891, -10.774], [-3.605, 6.129, -8.992], [1.262, 2.051, -8.871], [-1.18, 5.546, -8.857], [-1.909, 1.874, -8.783], [-5.81, 3.816, -7.699], [1.883, 3.804, -7.413], [-1.85, 3.793, -7.4], [-3.88, 3.883, -6.197], [3.873, 3.819, -6.16], [0.011, 3.84, -6.024], [-3.846, 5.77, -4.76], [0.0, 1.923, -4.76], [0.0, 5.77, -4.76], [-1.923, 1.923, -3.4], [-1.923, 5.77, -3.4], [1.923, 1.923, -3.4], [-1.923, 3.846, -2.04], [-5.77, 3.846, -2.04], [1.923, 3.846, -2.04], [3.846, 3.846, -0.68], [0.0, 3.846, -0.68], [-3.846, 3.846, -0.68], [0.0, 1.923, 0.68], [0.0, 5.77, 0.68], [-3.846, 5.77, 0.68], [-1.923, 5.77, 2.04], [1.923, 1.923, 2.04], [-1.923, 1.923, 2.04], [-5.77, 3.846, 3.4], [1.923, 3.846, 3.4], [-1.923, 3.846, 3.4], [0.0, 3.846, 4.76], [-3.846, 3.846, 4.76], [0.0, 0.0, 4.76], [-0.061, 5.765, 6.102], [-3.853, 5.751, 6.167], [0.051, 1.911, 6.129], [-1.94, 1.736, 7.354], [1.944, 1.877, 7.597], [-1.942, 5.712, 7.51], [-1.872, 3.622, 8.601], [2.038, 3.841, 8.941], [-5.85, 4.155, 9.391], [-1.737, 5.576, 10.113], [-0.25, 1.048, 10.429], [0.151, 3.745, 10.324], [-3.542, 3.426, 10.38], [-4.369, 5.782, 10.471], [-0.696, 2.564, 12.492], [-6.036, 4.142, 12.291], [0.016, 5.609, 12.429], [2.403, 3.372, 12.44], [-3.026, 4.872, 12.539], [1.08, 2.04, 13.632], [-1.998, 1.283, 13.673], [-3.537, 6.697, 13.644], [-1.224, 4.328, 13.703], [-4.324, 3.56, 13.681], [0.58, 3.824, 14.876], [-0.178, 0.745, 14.859], [-2.519, 3.042, 14.89], [-4.84, 5.363, 14.856], [-1.757, 6.148, 14.861], [-6.145, 4.044, 17.29], [-3.073, 4.815, 17.293], [-0.762, 2.503, 17.294], [2.316, 3.278, 17.294], [0.005, 5.583, 17.298], [1.033, 1.989, 18.513], [-3.584, 6.605, 18.513], [-1.279, 4.293, 18.515], [-2.049, 1.219, 18.516], [-4.356, 3.526, 18.513], [-4.868, 5.315, 19.735], [-1.793, 6.085, 19.736], [0.516, 3.777, 19.733], [-0.252, 0.699, 19.733], [-2.563, 3.01, 19.735]]}}], "notes_on_the_results": {"notes": ["the chemical potentials given are in the middle of the range that the two crystals allow; the search could add or remove atoms at those, as if from a reservoir, and the interface energy includes what that gained; had the two crystals been their only source, with pure elements left over, the same cells would give about 1.4 J/m², or less if those elements reacted in turn"]}, "run_times": ["structure search with the learned potential PET-MAD, 2 runs (93 to 160 atoms): 660 to 1,061 s each on 16 vCPUs (AMD EPYC).", "r²SCAN relaxation in our DFT code, 2 runs (93 to 160 atoms): 175 to 234 s each on 16 vCPUs (AMD EPYC).", "r²SCAN single point in our DFT code (160 atoms): 685 s on 16 vCPUs (Intel Xeon).", "r²SCAN single point in our DFT code (93 atoms): 181 s on 16 vCPUs (Intel Xeon)."]}